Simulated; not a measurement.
{"formula": "LaAg2Al2", "space_group": "P4/nmm", "property": "Bader charges", "method": {"name": "r²SCAN, with Bader's analysis of the density", "program": "our DFT code", "known_error": "In our tests on over 100 crystals, our DFT code's and VASP's mean charges of an element differed by 0.01 e in the median, and by about 0.3 e at most, in perchlorates, where our DFT code's match a calculation with all the electrons."}, "notes": ["Sites are numbered by element in the order of the structure's list, and are given only where an element's atoms differ by 0.05 e or more.", "A Bader charge is not an oxidation state: in a salt it's usually smaller, and in an alloy it also counts how the atoms share the space.", "Our own script averages the atoms' charges, and gives any maximum of the density on a bond between two like atoms of a non-metal or metalloid to those atoms.", "Electrons between the atoms, as in an electride, count as an atom's unless the density has a maximum there."], "structure": {"origin_choice": 2, "cell": {"a": 4.447, "c": 10.792}, "sites": [["La", "2c", 0.25, 0.25, 0.2509], ["Ag", "2a", 0.75, 0.25, 0], ["Ag", "2c", 0.25, 0.25, 0.6298], ["Al", "2b", 0.75, 0.25, 0.5], ["Al", "2c", 0.25, 0.25, 0.8687]], "relaxed_in": "r²SCAN", "starting_structure": "a calculated one from the Alexandria database"}, "values": {"mean_charges_e": {"La": 1.53, "Ag": -1.69, "Al": 0.92}, "charges_of_unlike_sites_e": {"Ag1": -1.27, "Ag2": -2.11, "Al1": 0.97, "Al2": 0.88}, "mean_basin_volumes_Å3": {"La": 23.4, "Ag": 28.0, "Al": 13.7}}, "ground_state": {"method": "r²SCAN", "program": "our DFT code", "energy_above_hull_meV_per_atom": 25, "magnetic_order": "none"}, "run_times": {"this_property": ["Our DFT code, r²SCAN single point with Bader charges (10 atoms, 384 k-points): 26 s on 4 vCPUs (AMD EPYC)."]}}